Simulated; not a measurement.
{"formula": "SrAg(SeO3)2", "space_group": "C2/c", "property": "band gap and magnetic moments under pressure", "method": {"name": "r²SCAN, from cells of slightly less and more volume with the shape and atoms relaxed, at 0 K", "program": "dft", "known_error": "In our tests of r²SCAN on nine mostly stiff crystals without moments, the gap's dE/d ln V was on average 1.0 eV from the measured one and its dE/dP 7 meV per GPa, though a soft crystal's error per GPa can be many times that, and those tests say nothing of a magnet's slopes."}, "notes": ["The remaining notes are on the crystal's structure and ground state.", "r²SCAN can choose the wrong magnetic order, or give one to a crystal that really has none."], "caution": "Some of these results are doubtful; see the notes after them.", "structure": {"cell": {"a": 7.961, "b": 5.351, "c": 15.417, "beta": 90.88}, "sites": [["Ag", "4a", 0, 0, 0], ["Sr", "4e", 0, 0.0598, 0.25], ["Se", "8f", 0.1372, 0.4977, 0.1019], ["O", "8f", 0.0367, 0.2206, 0.614], ["O", "8f", 0.0336, 0.299, 0.4087], ["O", "8f", 0.1964, 0.4362, 0.204]], "relaxed_in": "r²SCAN", "starting_structure": "a calculated one from the Open Quantum Materials Database"}, "values": {"gap_slope_with_pressure_meV_per_GPa": 4.6, "gap_slope_with_log_volume_eV": -0.19, "least_direct_gap_slope_with_log_volume_eV": -0.31, "log_moment_slope_with_log_volume": -0.04, "hydrostatic_bulk_modulus_GPa": 41.6}, "ground_state": {"method": "r²SCAN", "program": "dft", "energy_above_hull_meV_per_atom": 58, "band_gap_eV": 0.91, "magnetic_order": "antiferromagnetic"}, "notes_on_the_results": {"notes": ["With 2% less and more volume (steps of 0.02 in ln V), and the shape and atoms relaxed, in the same magnetic order, the pressure changes by +0.88 and −0.79 GPa, which is a bulk modulus of 41.6 GPa. Each 1% of volume changes a by 0.70%, b by 0.13% and c by 0.18%, and the angles too.", "The r²SCAN gap changes by +3 meV when squeezed and by −4 meV when stretched, so dE/d ln V is −0.19 eV and dE/dP is 4.6 meV per GPa.", "The least direct gap changes by +6 meV when squeezed and by −7 meV when stretched, so its dE/d ln V is −0.31 eV and its dE/dP is 7.3 meV per GPa.", "The integral of the spin density's size, which is 0.11 μB per atom, changes by +0.06% when squeezed and by −0.09% when stretched, so d ln m/d ln V is −0.04.", "A slope of under 1 eV in the volume is within the method's error, so even its sign is unsure.", "The remaining notes are on the crystal's structure and ground state.", "Without a U, the gap in r²SCAN of a compound with moments on an open d shell can be several times too narrow."]}, "run_times": {"this_property": ["r²SCAN relaxation in a fixed cell, 9 runs (40 atoms, 64 k-points, spin-polarised): from 85 s (3 steps) to 3.0 min (6 steps) on 16 vCPUs (AMD EPYC), summing to 19 min.", "r²SCAN single point with band energies, 3 runs (40 atoms, 64 k-points, bands at 52 k-points, spin-polarised): 69 to 83 s each on 16 vCPUs (AMD EPYC), summing to 3.9 min.", "Together these used 6.1 vCPU-hours."]}}